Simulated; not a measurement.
{"formula": "Zn2Mo3O8", "space_group": "P6_3mc", "property": "the gap in a hybrid made for molecules, with unscreened exchange at long range", "method": {"name": "a long-range corrected hybrid, starting from the crystal as relaxed in r²SCAN+U (U = 2.7 eV on Mo)", "program": "dft", "settings": {"hybrid": "LC-wPBE"}, "run_in": "LC-ωPBE", "as_run": ["The DFT code calculated the crystal as relaxed in r²SCAN+U, with no atom moved, in LC-ωPBE, which has no exact exchange at short range and 100% at long range, on PBE."], "in_general": "CAM-B3LYP (Yanai et al., 2004) and LC-ωPBE (Vydrov and Scuseria, 2006) lack a crystal's screening. Spin–orbit coupling and zero-point motion are left out. Allowing for those, in our tests CAM-B3LYP's gaps were 1 to 3 eV too wide in semiconductors and main-group oxides, and LC-ωPBE's 4 to 5, reaching 5 and 7 with partly filled d shells. CAM-B3LYP was within about 1 eV in alkali halides and alkaline-earth fluorides. The DFT code gives the levels and the moments. Our own scripts find the band edges, taking levels between the k-mesh's points from a like hybrid of shorter range."}, "values": {"band_gap_by_LC-ωPBE_in_eV": 8.36}, "structure": {"cell": {"a": 5.773, "c": 9.91}, "sites": [["Zn", "2b", "1/3", "2/3", 0], ["Zn", "2b", "1/3", "2/3", 0.4318], ["Mo", "6c", 0.1454, 0.8546, 0.6982], ["O", "2a", 0, 0, 0.0554], ["O", "2b", "1/3", "2/3", 0.8039], ["O", "6c", 0.1669, 0.8331, 0.3146], ["O", "6c", 0.4882, 0.5118, 0.5831]], "relaxed_in": "r²SCAN+U (U = 2.7 eV on Mo)", "starting_structure": "a measured one from the Crystallography Open Database"}, "notes_on_the_results": {"notes": ["The DFT code calculated the crystal as relaxed in r²SCAN+U, with no atom moved, in LC-ωPBE, which has no exact exchange at short range and 100% at long range, on PBE.", "Band gap (LC-ωPBE): 8.36 eV, direct, at M. r²SCAN+U's own gap is 2.40 eV, and direct."]}, "run_times": {"this_calculation": ["LC-ωPBE single point (26 atoms, 48 k-points): 45 s on 16 vCPUs (AMD EPYC).", "The DFT code, double-range-separated hybrid single point with band energies (26 atoms, 48 k-points, bands at 5 k-points): 3.0 min on 16 vCPUs (Intel Xeon).", "Together these used 61 vCPU-minutes."]}}